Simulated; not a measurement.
{"material": "amorphous SiO₂/largely crystalline HfO₂ with an oxide layer of 75% Te and 25% Ga", "family": "dipole layers between amorphous silica and largely crystalline hafnia", "design": {"dopant": "Ga", "codopant": "Te", "share": 75}, "added_cations_1e14_per_cm2": {"Ga": 1.81, "Te": 5.44}, "method": "Learned potentials made this structure. NEP89 quenched the two films, and PET-MAD relaxed them, and then, with every mass set to 25 u, melted the middle of the stack at 5000 K, held it at 3200 K for 4.5 ps, cooled it to 1400 K in 9 ps and then to 100 K, and relaxed it. r²SCAN at 500 eV (PAW, Γ point, dipole correction) then relaxed it for up to 12 steps, towards 0.12 eV/Å. Atoms tagged 0 stayed where the potentials put them, and those tagged 2 moved as one body. The undoped stacks' and crystalline oxides' values were calculated beforehand in the DFT code, with the same PAW files. A threshold shift is the vacuum step of a blank, which is the same stack with a layer of HfO₂, less this stack's.", "check_against_measurements": "This method missed its check: for six elements, differences between mean shifts were 0.32 V off, where 0.25 was allowed and predicting no change gives 0.44. That supports a large change's direction, and not its size. The other quantities are unchecked. No measured shift was compared for Ga. No measured shift was compared for Te.", "limits": "There is no silicon channel, gate metal or fixed charge, and the layer was put at the interface by hand. The potentials have no explicit long-range electrostatics. PET-MAD's energies favour large dipoles more than r²SCAN's do, so it probably exaggerates differences between layers. The slab's free faces can set its gap. The melt's height is fixed by an assumed volume for each oxide, which the added thickness mostly repeats.", "note": "This is one small glass. Its step scatters from glass to glass by 0.6 to 1.2 V, depending on the layer, so only the mean of many is a prediction. A state's shares are as the DFT code divides it among the atoms, and another division would give other shares.", "zero_of_the_shifts": "The blank only adds HfO₂ to HfO₂, which should shift nothing, yet its vacuum step lies 0.26 ± 0.05 V from that of the stack with no layer, for an unknown cause. So the zero of these shifts is unsure by about that much, and those from the blank were mostly more negative than the measured ones.", "threshold_shift_of_all_cells_V": {"mean": -0.64, "standard_error": 0.068, "cells": 127, "mean_from_the_stack_with_no_layer": -0.374}, "left_out_of_the_mean_because": "the gap was under 0.2 eV", "r2SCAN": {"vacuum_step_hafnia_less_silica_eV": -2.934, "slab_gap_eV": 0.054, "highest_filled_state_shares": {"O": 0.86, "Si": 0.03, "Hf": 0.01, "Ga": 0.0, "Te": 0.09}, "lowest_empty_state_shares": {"O": 0.52, "Si": 0.01, "Hf": 0.05, "Ga": 0.0, "Te": 0.41}, "threshold_shift_V": 1.968, "largest_force_left_eV_per_angstrom": 0.116, "dopants": {"Ga": {"effective_coordination_number": 4.01, "oxygen_bond_angstrom": 1.872, "share_of_its_oxygens_on_Si": 0.33, "share_of_its_oxygens_on_Hf": 0.33}, "Te": {"effective_coordination_number": 3.3, "oxygen_bond_angstrom": 1.925, "share_of_its_oxygens_on_Si": 0.26, "share_of_its_oxygens_on_Hf": 0.47}}, "Si_O_Si_bridges": 44, "oxygens_on_one_Si": 8, "O_O_bonds": 0}, "structure_from_the_learned_potentials": {"cell_angstrom": [10.5, 10.5, 30.0], "elements": "O Si Si Si O O O Si O O O O O O O Si O O Si Si O O Si O O Si O O Si O Si O Si O Si O O O Si O O O O O Si Si O O O Si O O O O Si O O Si O O O O O Si O Si O Si Si Si O O O O Hf O O O Hf Hf O Hf O Hf Hf O O Hf O O O O Hf O O O O Hf Hf O O O Hf O O Hf O O O O Hf O Hf Hf O O Hf Hf Hf O O O O O O O O O Hf O O Hf Hf Hf Hf O O O O Hf O O O O O Ga O Te O Te Te O O O O O Te O O O Ga Te O Te O O O", "tags": "00010101100101010011101101110001011110000001000010010101011110101100010112121211111222221212111212222222112122211212121121221211112122121122211111111111111111111111111", "positions_angstrom": [[7.743, 0.365, 5.76], [9.655, 6.299, 8.379], [7.18, 1.645, 6.636], [5.332, 6.898, 11.316], [1.966, 5.513, 5.962], [2.802, 3.991, 9.911], [10.245, 7.582, 7.594], [0.368, 10.158, 12.682], [0.495, 10.443, 11.097], [6.762, 8.245, 5.566], [7.498, 1.3, 8.214], [7.947, 1.94, 11.912], [8.402, 5.485, 7.729], [4.959, 0.532, 11.599], [0.429, 5.288, 8.301], [7.357, 1.289, 13.26], [3.124, 0.401, 6.987], [3.268, 7.054, 7.725], [10.486, 7.32, 13.051], [2.706, 3.391, 11.396], [4.765, 6.523, 9.873], [9.973, 4.476, 6.009], [2.657, 6.022, 12.821], [1.602, 2.44, 14.645], [5.882, 6.712, 7.553], [8.424, 5.973, 11.181], [4.18, 6.326, 12.344], [7.124, 10.003, 10.321], [1.796, 0.036, 7.857], [5.55, 1.588, 6.436], [4.544, 6.226, 8.311], [9.961, 8.818, 12.772], [3.195, 3.532, 8.403], [9.122, 6.666, 9.882], [9.084, 3.04, 11.597], [8.754, 0.743, 20.406], [8.435, 4.377, 10.988], [1.057, 1.199, 8.751], [6.973, 10.341, 8.762], [4.412, 6.795, 5.427], [4.245, 4.676, 7.929], [9.366, 8.758, 5.575], [4.045, 2.17, 8.512], [2.134, 4.582, 12.341], [7.913, 9.271, 6.155], [8.308, 4.665, 6.331], [7.144, 5.593, 5.528], [2.264, 9.379, 8.902], [4.071, 2.949, 12.131], [2.872, 6.86, 6.147], [5.365, 10.351, 8.404], [1.486, 7.081, 12.403], [7.734, 9.245, 7.804], [5.967, 2.07, 13.506], [6.051, 6.814, 5.942], [10.007, 2.398, 10.447], [7.751, 3.126, 6.305], [6.126, 9.906, 11.596], [7.032, 10.218, 12.935], [9.332, 6.351, 12.488], [5.419, 8.469, 11.669], [1.903, 3.441, 7.391], [6.863, 6.364, 11.474], [0.908, 4.65, 6.868], [1.873, 2.027, 11.295], [4.591, 1.572, 12.798], [0.64, 10.018, 6.886], [0.274, 8.526, 6.395], [4.538, 0.976, 7.554], [0.739, 1.356, 10.328], [1.712, 7.989, 5.757], [10.159, 0.983, 13.291], [9.778, 3.475, 13.028], [2.195, 5.821, 22.752], [10.024, 2.342, 20.493], [10.168, 2.326, 22.545], [0.751, 7.682, 20.573], [2.196, 9.322, 22.755], [4.771, 2.352, 20.425], [4.637, 5.798, 20.493], [6.0, 5.832, 19.015], [9.729, 5.84, 20.506], [5.829, 5.913, 14.966], [3.662, 9.32, 24.152], [6.326, 0.578, 23.05], [7.441, 2.329, 22.753], [4.914, 5.827, 22.568], [6.326, 7.576, 23.051], [0.887, 2.281, 19.065], [4.957, 0.574, 24.525], [9.182, 3.527, 17.994], [7.772, 4.078, 24.569], [9.917, 9.396, 20.414], [6.07, 4.077, 20.848], [0.801, 4.097, 20.93], [7.439, 9.327, 22.756], [5.893, 9.341, 18.966], [3.662, 2.32, 24.152], [8.918, 2.326, 24.133], [10.211, 7.576, 24.5], [7.77, 0.579, 24.568], [10.167, 5.825, 22.545], [3.66, 5.821, 24.15], [4.913, 9.326, 22.569], [0.546, 5.606, 18.918], [2.214, 0.72, 18.822], [2.514, 7.57, 24.569], [8.48, 9.185, 18.899], [2.514, 4.071, 24.568], [4.957, 7.572, 24.526], [1.082, 0.571, 23.033], [2.958, 9.269, 18.863], [2.136, 7.454, 19.065], [1.082, 4.071, 23.031], [3.535, 0.646, 20.434], [2.513, 0.57, 24.573], [7.241, 4.188, 19.0], [8.918, 5.825, 24.133], [2.129, 4.004, 19.326], [3.414, 2.502, 18.764], [10.212, 4.072, 24.501], [2.594, 1.037, 16.713], [10.209, 0.576, 24.501], [4.957, 4.074, 24.527], [8.532, 5.958, 18.721], [4.914, 2.328, 22.57], [6.011, 0.558, 20.929], [1.407, 4.067, 17.179], [4.522, 9.332, 20.462], [0.349, 9.98, 18.476], [2.196, 2.32, 22.755], [7.184, 7.566, 19.19], [1.081, 7.572, 23.031], [8.917, 9.325, 24.133], [7.181, 0.425, 19.176], [7.44, 5.826, 22.754], [3.502, 7.553, 20.645], [8.744, 4.01, 20.504], [7.772, 7.575, 24.567], [6.326, 4.077, 23.051], [10.167, 9.326, 22.545], [8.286, 0.819, 17.465], [0.778, 0.469, 20.882], [6.339, 2.283, 18.999], [4.041, 3.871, 16.144], [2.501, 2.886, 16.246], [6.01, 7.592, 20.899], [2.063, 7.68, 15.387], [6.914, 7.64, 17.053], [10.124, 4.974, 17.295], [9.982, 2.347, 14.638], [1.43, 7.207, 17.088], [8.704, 7.562, 20.725], [2.726, 6.096, 14.493], [3.549, 4.025, 20.793], [0.249, 7.158, 14.68], [5.77, 4.028, 15.442], [3.842, 0.913, 14.039], [3.176, 5.739, 18.956], [0.074, 0.654, 15.913], [2.236, 0.658, 14.811], [9.53, 9.988, 16.988], [6.743, 4.174, 16.994], [5.714, 7.72, 15.647], [4.043, 7.603, 16.48], [8.127, 1.595, 14.646], [1.635, 9.879, 13.661]]}, "structure_after_r2SCAN": {"cell_angstrom": [10.5, 10.5, 30.0], "elements": "O Si Si Si O O O Si O O O O O O O Si O O Si Si O O Si O O Si O O Si O Si O Si O Si O O O Si O O O O O Si Si O O O Si O O O O Si O O Si O O O O O Si O Si O Si Si Si O O O O Hf O O O Hf Hf O Hf O Hf Hf O O Hf O O O O Hf O O O O Hf Hf O O O Hf O O Hf O O O O Hf O Hf Hf O O Hf Hf Hf O O O O O O O O O Hf O O Hf Hf Hf Hf O O O O Hf O O O O O Ga O Te O Te Te O O O O O Te O O O Ga Te O Te O O O", "tags": "00010101100101010011101101110001011110000001000010010101011110101100010112121211111222221212111212222222112122211212121121221211112122121122211111111111111111111111111", "positions_angstrom": [[7.743, 0.365, 5.76], [9.655, 6.299, 8.379], [7.18, 1.645, 6.636], [5.32, 6.833, 11.314], [1.966, 5.513, 5.962], [2.817, 3.933, 9.936], [10.245, 7.582, 7.594], [0.311, 10.048, 12.551], [0.458, 10.343, 10.984], [6.762, 8.245, 5.566], [7.498, 1.3, 8.214], [7.849, 1.965, 11.913], [8.402, 5.485, 7.729], [5.014, 0.444, 11.58], [0.429, 5.288, 8.301], [7.352, 1.226, 13.251], [3.124, 0.401, 6.987], [3.268, 7.054, 7.725], [10.444, 7.235, 12.956], [2.719, 3.28, 11.396], [4.749, 6.522, 9.868], [9.973, 4.476, 6.009], [2.623, 5.928, 12.758], [1.655, 2.306, 14.518], [5.882, 6.712, 7.553], [8.394, 5.906, 11.141], [4.149, 6.256, 12.315], [7.15, 9.946, 10.307], [1.796, 0.036, 7.857], [5.55, 1.588, 6.436], [4.544, 6.226, 8.311], [9.897, 8.718, 12.637], [3.195, 3.532, 8.403], [9.114, 6.647, 9.888], [9.053, 2.982, 11.555], [8.676, 0.664, 20.131], [8.443, 4.318, 10.917], [1.057, 1.199, 8.751], [6.973, 10.341, 8.762], [4.412, 6.795, 5.427], [4.245, 4.676, 7.929], [9.366, 8.758, 5.575], [4.045, 2.17, 8.512], [2.142, 4.456, 12.355], [7.913, 9.271, 6.155], [8.308, 4.665, 6.331], [7.144, 5.593, 5.528], [2.264, 9.379, 8.902], [4.071, 2.817, 12.157], [2.872, 6.86, 6.147], [5.365, 10.351, 8.404], [1.434, 6.954, 12.307], [7.734, 9.245, 7.804], [5.916, 1.882, 13.605], [6.051, 6.814, 5.942], [9.98, 2.301, 10.451], [7.751, 3.126, 6.305], [6.177, 9.821, 11.59], [7.102, 10.146, 12.918], [9.268, 6.25, 12.482], [5.479, 8.385, 11.729], [1.903, 3.441, 7.391], [6.828, 6.242, 11.451], [0.908, 4.65, 6.868], [1.858, 1.932, 11.298], [4.569, 1.419, 12.798], [0.64, 10.018, 6.886], [0.274, 8.526, 6.395], [4.538, 0.976, 7.554], [0.734, 1.287, 10.303], [1.712, 7.989, 5.757], [10.134, 0.901, 13.156], [9.773, 3.413, 12.983], [2.096, 5.729, 22.481], [9.92, 2.292, 20.19], [10.069, 2.234, 22.274], [0.67, 7.569, 20.35], [2.096, 9.229, 22.484], [4.715, 2.262, 20.139], [4.569, 5.701, 20.218], [5.901, 5.73, 18.714], [9.664, 5.749, 20.208], [5.785, 5.966, 14.858], [3.562, 9.228, 23.881], [6.226, 0.485, 22.78], [7.342, 2.236, 22.482], [4.814, 5.734, 22.297], [6.226, 7.483, 22.78], [0.869, 2.173, 18.839], [4.857, 0.482, 24.254], [9.228, 3.376, 17.962], [7.672, 3.985, 24.298], [9.83, 9.308, 20.16], [5.989, 3.996, 20.578], [0.71, 3.996, 20.673], [7.339, 9.234, 22.485], [5.806, 9.27, 18.709], [3.562, 2.228, 23.882], [8.819, 2.233, 23.862], [10.111, 7.483, 24.229], [7.671, 0.486, 24.297], [10.067, 5.732, 22.274], [3.561, 5.728, 23.879], [4.814, 9.234, 22.298], [0.501, 5.467, 18.644], [2.151, 0.605, 18.603], [2.414, 7.478, 24.298], [8.4, 9.096, 18.652], [2.414, 3.978, 24.297], [4.857, 7.48, 24.255], [0.982, 0.478, 22.762], [2.881, 9.16, 18.676], [2.056, 7.333, 18.857], [0.982, 3.978, 22.76], [3.47, 0.572, 20.192], [2.414, 0.478, 24.302], [7.198, 4.12, 18.756], [8.819, 5.732, 23.862], [2.073, 3.91, 19.1], [3.382, 2.422, 18.493], [10.112, 3.98, 24.23], [2.612, 0.883, 16.56], [10.109, 0.483, 24.23], [4.857, 3.982, 24.256], [8.408, 5.86, 18.569], [4.815, 2.235, 22.299], [5.942, 0.474, 20.659], [1.513, 3.933, 16.944], [4.438, 9.236, 20.19], [0.283, 9.837, 18.249], [2.097, 2.227, 22.484], [7.128, 7.46, 18.951], [0.981, 7.479, 22.76], [8.818, 9.232, 23.862], [7.11, 0.338, 18.894], [7.341, 5.734, 22.483], [3.43, 7.443, 20.419], [8.632, 3.93, 20.33], [7.672, 7.483, 24.296], [6.226, 3.984, 22.78], [10.067, 9.233, 22.274], [8.276, 0.695, 17.213], [0.695, 0.37, 20.63], [6.288, 2.202, 18.721], [4.24, 3.654, 15.884], [2.677, 2.726, 16.072], [5.927, 7.49, 20.633], [2.028, 7.642, 15.234], [6.91, 7.64, 16.838], [10.174, 4.632, 16.93], [10.04, 2.255, 14.523], [1.393, 7.169, 16.908], [8.639, 7.498, 20.493], [2.667, 6.026, 14.428], [3.479, 3.919, 20.559], [0.224, 7.13, 14.581], [5.906, 4.053, 15.144], [3.797, 0.677, 13.968], [3.12, 5.637, 18.717], [0.102, 0.486, 15.744], [2.163, 0.487, 14.704], [9.485, 9.84, 16.757], [6.914, 4.096, 16.684], [5.653, 7.76, 15.496], [4.019, 7.599, 16.358], [8.172, 1.585, 14.592], [1.575, 9.742, 13.516]]}, "run_times": ["melt and quench of 2 cells with the learned potential PET-MAD, 64 runs (167 atoms): 2,304 to 5,700 s each on 4 vCPUs (AMD EPYC, Intel Xeon).", "r²SCAN relaxation, 128 runs (167 atoms): 124 to 1,288 s each on 16 vCPUs (AMD EPYC, Intel Xeon).", "HSE06 single point, 3 runs (167 atoms): 437 to 602 s each on 16 vCPUs (AMD EPYC)."]}